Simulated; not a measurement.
{"formula": "Pa3B2C4", "space_group": "Immm", "property": "orbital make-up of the electronic states", "method": {"name": "r²SCAN, with Löwdin's projections of the states", "program": "our DFT code", "known_error": "In our tests on 61 crystals, our DFT code and VASP agreed within 0.05 eV on a centre and 1 point on a share nine times in ten, but another choice of orbitals often changes a share by 10 to 60% of itself, and typically moves a centre by 0.1 eV, or by 0.3 for an early metal's d and 0.7 for a metal's p."}, "notes": ["Our DFT code projects the states on free atoms' orbitals, made orthogonal by Löwdin's method, and our own script averages over energy, so counts and shares are approximate.", "A shell's centre is the mean energy of the middle 80% of its filled states, over all its element's atoms, and its marks are the means around their 10% and 90% points. Its count includes its share of the bonds, so a formally empty shell has one too.", "Energies are from the Fermi level, and states are counted down to −12 eV, or −17 for Pa 6d, B 2p and C 2p. A shell may have gaps between its marks, so its centre is a mean and needn't be a level. Weight in a distant band can pull a mark far out, and the centre too.", "In reality the 5f states of Pa are much changed by spin–orbit coupling and by correlation, which are left out, so their figures are only a rough guide.", "Densities of states are of both spins, and are converged to about 5%, except beside narrow peaks and in dips. Those at the Fermi level are averaged over about 0.1 eV, so beside a steep edge they take in its tail.", "The rest of the states lies in shells that aren't named, such as most elements' outer s, or in no orbital, as between the atoms. Most metals' empty p shells aren't projected on, so their neighbours' counts and shares take in part of that weight.", "The d shell of Pa is wide enough to take in part of the neighbours' states, so its weight in the filled states and at the Fermi level can be too high.", "The remaining notes are on the crystal's structure and ground state.", "Few compounds of Pa have been made, so a missing competing phase is likelier than usual.", "DFT can miss strong correlation in the 5f bands of protactinium, so the real states at the Fermi level may be quite different."], "values": {"filled_shells": {"Pa 6d": {"electrons_per_atom": 2.6, "centre_eV": null, "lower_mark_eV": null, "upper_mark_eV": -0.9}, "Pa 5f": {"electrons_per_atom": 1.5, "centre_eV": -1.78, "lower_mark_eV": -5.1, "upper_mark_eV": -0.2}, "B 2p": {"electrons_per_atom": 2.2, "centre_eV": null, "lower_mark_eV": null, "upper_mark_eV": -1.7}, "C 2p": {"electrons_per_atom": 3.0, "centre_eV": -3.19, "lower_mark_eV": -6.1, "upper_mark_eV": -1.2}}, "states_at_the_fermi_level_per_eV_per_atom": 0.41, "mean_states_per_eV_per_atom_in_ranges_from_the_fermi_level": {"−1.5 to 0 eV": 0.42, "−0.3 to 0 eV": 0.38, "0 to 0.3 eV": 0.39, "0 to 1.5 eV": 1.17}, "shares_at_the_fermi_level_percent": {"Pa 5f": 61, "Pa 6d": 21, "C 2p": 10, "B 2p": 6, "the rest": 2}, "states_at_the_fermi_level_per_eV_per_atom_of_its_element": {"Pa 6d": 0.26, "Pa 5f": 0.76, "B 2p": 0.11, "C 2p": 0.092}}, "structure": {"cell": {"a": 3.46, "b": 6.232, "c": 10.74}, "sites": [["Pa", "2a", 0, 0, 0], ["Pa", "4j", 0.5, 0, 0.3062], ["B", "4h", 0, 0.144, 0.5], ["C", "8l", 0, 0.2673, 0.3732]], "relaxed_in": "r²SCAN", "starting_structure": "a calculated one from the Open Quantum Materials Database"}, "ground_state": {"method": "r²SCAN", "program": "our DFT code", "energy_above_hull_meV_per_atom": 0, "magnetic_order": "none"}, "notes_on_the_results": {"notes": ["Part of Pa 6d lies far down, among the s bands, which pull its lower mark down to −11.0 eV, and can pull its centre too, which comes out at −4.08 eV, so neither is given as a value.", "Part of B 2p lies far down, among the s bands, which pull its lower mark down to −11.0 eV, and can pull its centre too, which comes out at −5.43 eV, so neither is given as a value.", "Within 1.5 eV of the Fermi level the density of states, per eV and atom and averaged over about 0.1 eV, is highest (2.85) at the upper end of that range. Within 1.5 eV of the Fermi level it is lowest (0.32) at −0.35 eV."]}, "run_times": {"this_property": ["Our DFT code, r²SCAN single point with density of states (9 atoms, 11×11×11 k-mesh, 20×20×20 k-mesh for the density of states): 22 s on 16 vCPUs (AMD EPYC)."]}}